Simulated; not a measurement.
{"formula": "BaNiN3", "space_group": "C2/m", "property": "Seebeck coefficient against doping and temperature", "of": {"carriers": "electrons"}, "method": {"name": "Boltzmann equation at a constant relaxation time, on r²SCAN's bands with spin–orbit coupling", "program": "The DFT code and BoltzTraP2 26.3.1", "known_error": "In our tests on 18 doped crystals with gaps under 1 eV in r²SCAN, it missed 76 measured coefficients by 24 μV/K in the median, and nine in ten by under 100."}, "notes": ["BoltzTraP2 interpolated the bands from 107 k-points that symmetry leaves distinct, and misses further points near the edges by about 1 meV.", "The undoped values hang on the gap, and the coefficient above all on the assumption that electrons and holes have the same relaxation time. At 300 K they hold only for a perfect crystal, since a real one's defects can outnumber so few carriers. At 300 K the coefficient can be tens of μV/K off, since the sums count no state over 18 kT from the Fermi level.", "Each mass is that of one parabolic band with as many electrons and the same conductivity or Seebeck coefficient. Those are of the electrons alone, and count the undoped crystal's own among them.", "The values without an axis are for grains of all orientations side by side. In so low a symmetry the axes are the conductivity's principal ones, which are found anew at each doping and temperature.", "While one sign of carrier conducts, the coefficient depends on how the relaxation time changes with energy, and not on its length. The second set of values has scattering in proportion to the density of states, which in doped crystals missed measurements by more, nearly always falling short, and sometimes had the wrong sign.", "The highest power factor is sought among the dopings of 10¹⁷ to 10²¹ per cm³ that give the coefficient the carriers' own sign, and leave the Fermi level within 0.5 eV of the gap.", "Doping only moves the Fermi level in the static crystal's bands, which is crude at 10²¹ per cm³. Phonon drag and polarons are left out, and whether the crystal can be so doped or so heated isn't calculated."], "caution": "Some of these results are doubtful; see the notes after them.", "values": {"net_doping_per_cm3": [1e+18, 1e+19, 1e+20, 1e+21], "seebeck_coefficient_microvolt_per_K": {"300 K": [-718, -519, -322, -128], "600 K": [-143, -387, -362, -162], "900 K": [-59, -84, -242, -177]}, "seebeck_coefficient_with_scattering_by_density_of_states_microvolt_per_K": {"300 K": [-684, -486, -292, -121], "600 K": [-291, -444, -354, -158], "900 K": [-120, -144, -268, -173]}, "seebeck_coefficient_by_axis_microvolt_per_K": {"best conducting": {"300 K": [-728, -530, -332, -138], "600 K": [-456, -510, -373, -172], "900 K": [-288, -299, -331, -183]}, "second": {"300 K": [-701, -503, -305, -113], "600 K": [317, -82, -339, -141], "900 K": [255, 236, -11, -156]}, "third": {"300 K": [-696, -498, -299, -102], "600 K": [-384, -386, -331, -136], "900 K": [-142, -160, -222, -168]}}, "conductivity_over_relaxation_time_1e18_per_ohm_m_s": {"300 K": [0.0049, 0.049, 0.48, 4.3], "600 K": [0.036, 0.052, 0.36, 3.3], "900 K": [0.29, 0.29, 0.41, 2.6]}, "conductivity_over_relaxation_time_by_axis_1e18_per_ohm_m_s": {"best conducting": {"300 K": [0.0092, 0.092, 0.91, 8.5], "600 K": [0.053, 0.098, 0.75, 7.0], "900 K": [0.43, 0.45, 0.8, 5.6]}, "second": {"300 K": [0.0034, 0.033, 0.33, 2.7], "600 K": [0.042, 0.039, 0.22, 1.8], "900 K": [0.34, 0.32, 0.29, 1.3]}, "third": {"300 K": [0.0021, 0.021, 0.2, 1.6], "600 K": [0.012, 0.02, 0.13, 1.1], "900 K": [0.092, 0.096, 0.15, 0.79]}}, "undoped_seebeck_coefficient_microvolt_per_K": {"300 K": -160, "600 K": -98, "900 K": -56}, "undoped_seebeck_coefficient_with_scattering_by_density_of_states_microvolt_per_K": {"300 K": -640, "600 K": -256, "900 K": -118}, "undoped_seebeck_coefficient_by_axis_microvolt_per_K": {"best conducting": {"300 K": 638, "600 K": -437, "900 K": -287}, "second": {"300 K": -895, "600 K": 353, "900 K": 257}, "third": {"300 K": -771, "600 K": -369, "900 K": -139}}, "undoped_conductivity_over_relaxation_time_1e18_per_ohm_m_s": {"300 K": 6.1e-05, "600 K": 0.035, "900 K": 0.29}, "undoped_conductivity_over_relaxation_time_by_axis_1e18_per_ohm_m_s": {"best conducting": {"300 K": 8.6e-05, "600 K": 0.05, "900 K": 0.43}, "second": {"300 K": 7.5e-05, "600 K": 0.044, "900 K": 0.34}, "third": {"300 K": 2.2e-05, "600 K": 0.011, "900 K": 0.092}}, "undoped_carriers_of_each_sign_per_cm3": {"300 K": 7200000000000000.0, "600 K": 5.7e+18, "900 K": 5.9e+19}, "fermi_level_above_the_conduction_band_bottom_eV": {"300 K": [-0.16, -0.1, -0.04, 0.04], "600 K": [-0.27, -0.24, -0.13, 0.01], "900 K": [-0.27, -0.27, -0.21, -0.04]}, "conductivity_mass_in_electron_masses": {"300 K": [5.8, 5.8, 5.9, 6.6], "600 K": [7.7, 7.7, 7.8, 8.6], "900 K": [10, 10, 10, 11]}, "seebeck_mass_in_electron_masses": {"300 K": [5.7, 5.7, 5.6, 4.9], "600 K": [4.0, 4.0, 3.9, 3.4], "900 K": [3.0, 3.0, 3.0, 2.7]}, "highest_power_factor_over_relaxation_time_1e10_W_per_m_K2_s": {"300 K": 7.9, "600 K": 9.0, "900 K": 8.1}, "doping_at_that_power_factor_per_cm3": {"300 K": 5e+20, "600 K": 7e+20, "900 K": 9e+20}, "seebeck_coefficient_at_that_power_factor_microvolt_per_K": {"300 K": -180, "600 K": -193, "900 K": -190}, "gap_of_these_bands_eV": 0.61}, "structure": {"cell": {"a": 11.519, "b": 4.411, "c": 7.71, "beta": 101.69}, "sites": [["Ba", "4i", 0.1726, 0, 0.2976], ["Ni", "4i", 0.4647, 0, 0.3572], ["N", "4i", 0.3549, 0, 0.9935], ["N", "4i", 0.3755, 0, 0.5303], ["N", "4i", 0.4014, 0, 0.1404]], "relaxed_in": "r²SCAN", "starting_structure": "a calculated one from the Alexandria database"}, "ground_state": {"method": "r²SCAN", "program": "dft", "energy_above_hull_meV_per_atom": 55, "magnetic_order": "none"}, "notes_on_the_results": {"notes": ["The undoped crystal's own electrons and holes change the coefficient by 10 μV/K or more up to 10¹⁹ per cm³ at 600 K and up to 10²⁰ at 900 K, and the second set's often at heavier doping and lower temperature too. Those values hang on the gap, and on giving electrons and holes the same relaxation time. r²SCAN usually makes a gap too narrow. HSE06 gives these bands a gap of 1.66 eV.", "The electrons are so heavy that they may hop rather than move in bands, which the calculation assumes.", "The bands have a gap of 0.61 eV, against a gap of 0.61 eV without spin–orbit coupling.", "Within 0.3 eV of their bottom, the conduction bands have minima at the zone-boundary point k = (1, 0, 0) (one valley). Here k is in the reciprocal axes of the conventional cell. Valleys with a barrier of under 15 meV between them count as one.", "The remaining notes are on the crystal's structure and ground state.", "At its size, the gap in r²SCAN is typically 20 to 40% too narrow, by our tests, and can be under half the real one."]}, "run_times": {"this_property": ["r²SCAN+SOC single point with band energies, 2 runs (10 atoms, 108 k-points): 22 s (bands at 58 k-points) and 35 s (bands at 85 k-points) on 16 vCPUs (Intel Xeon).", "BoltzTraP2, band interpolation and Boltzmann transport (10 atoms, 6 bands, 107 irreducible k-points): 5 s on 4 vCPUs (AMD EPYC).", "BoltzTraP2, band interpolation and search for valleys (10 atoms, 6 bands, 107 irreducible k-points): 3 s on 4 vCPUs (AMD EPYC).", "Together these used 16 vCPU-minutes."]}}